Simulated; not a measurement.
{"material": "Si₀.₆₈₇₅Ge₀.₃₁₂₅/Si₀.₈₄₃₇₅Ge₀.₁₅₆₂₅ on Si₀.₅Ge₀.₅(001)", "family": "junctions of silicon, germanium and tin", "design": {"substrate": "Si0.5Ge0.5", "face": "001", "first": "Si0.6875Ge0.3125", "second": "Si0.84375Ge0.15625"}, "junction": "Si₀.₆₈₇₅Ge₀.₃₁₂₅/Si₀.₈₄₃₇₅Ge₀.₁₅₆₂₅ on Si₀.₅Ge₀.₅(001)", "substrate": "Si0.5Ge0.5", "face": "001", "method": "VASP. Each layer is strained to the substrate's lattice and relaxed in r²SCAN+rVV10. Its band edges are HSE06's, plus the shift that spin–orbit coupling gives the valence edge in r²SCAN. A superlattice of the two, relaxed in r²SCAN, lines them up. An alloy's conduction edge is the centre of its lowest unfolded valley. Its valence edge comes from the centre of its cell's three top levels, split again by the standard three-band formula, with its parents' calculated splitting under this strain and the cell's own strength of spin–orbit coupling.", "check_against_measurements": {"summary": "Against 19 measured junctions on (001), the barrier for holes missed by 0.10 eV on average, which passed narrowly. Most were measured by only one laboratory each, 17 have pure silicon as one side, and only three differ in tin, by up to 10%. The four barriers for electrons all join silicon to alloys with at most 35% germanium, so those in germanium-rich or tin alloys are unchecked, as are junctions of germanium with its tin alloys, the (110) face and the gaps.", "properties": {"barrier for holes": {"bar": "met", "least_change_taken_as_resolved": "0.2 eV"}, "barrier for electrons": {"bar": "missed, with only four measured junctions against the six needed, though those were 0.05 eV off on average", "least_change_taken_as_resolved": "0.2 eV"}}}, "limits": "The atoms are at rest and the interfaces abrupt. Each layer is taken as coherent and uniform, whether or not it could be grown so. This method's gaps are mostly too small, by up to about 0.3 eV in cubic III–V compounds, 0.5 in cubic II–VI ones and 0.9 in ZnO, so it can close a narrow gap that is really open. Against the centre of the top levels in cells of 256 atoms, in r²SCAN without spin–orbit coupling, an alloy's valence edge was mostly within 0.04 eV, but up to 0.12 too low in alloys of very unlike anions, whose highest, partly localised level lay up to 0.18 above it. The small cell also mixes the valleys, so the conduction edge can lie 0.3 eV above the cell's lowest level, and is then uncertain by about 0.1.", "definition": "A barrier is the step in energy that a carrier meets in passing from the first layer into the second, as the mean of the superlattice's two interfaces. For electrons it is the second layer's conduction edge less the first's, and for holes the first layer's valence edge less the second's.", "barriers_eV": {"HSE06": {"electrons": -0.125, "holes": 0.066}, "HSE06 with spin–orbit coupling": {"electrons": -0.125, "holes": 0.081}}, "alignment_as_calculated": "of type II, with electrons in the second layer and holes in the first, whose edges lie 0.77 eV apart, though its smaller barrier is near enough to zero for the method's error to change the type", "first_layer": {"material": "Si0.6875Ge0.3125", "cell": "one special quasirandom structure of 32 atoms", "unstrained_a_by_Vegards_law_A": 5.5, "mean_strain_in_plane_percent": 0.75, "strain_along_growth_axis_percent": -0.79, "mean_tensile_stress_in_plane_GPa": 1.5, "mean_bond_lengths_A": {"Ge–Ge": 2.437, "Si–Ge": 2.401, "Si–Si": 2.365}, "band_gap_eV": {"HSE06": 0.915, "HSE06 with spin–orbit coupling": 0.893}, "HSE06_valleys_above_conduction_edge_eV": {"Δ": [0.17, 0.17, 0.0], "X": [0.25, 0.26, 0.14], "L": [0.72, 0.74, 0.74, 0.73], "Γ": [2.03]}, "splitting_of_top_two_valence_bands_from_its_parents_under_this_strain_eV": 0.075, "small_cells_own_highest_level_above_the_valence_edge_eV": 0.002, "structure_before_relaxing": {"cell_A": [[7.836, 0.0, 0.0], [0.0, 7.836, 0.0], [0.0, 0.0, 10.923]], "symbols": ["Si", "Si", "Ge", "Si", "Ge", "Si", "Si", "Si", "Si", "Si", "Si", "Si", "Si", "Ge", "Si", "Si", "Ge", "Si", "Ge", "Si", "Si", "Si", "Si", "Si", "Si", "Ge", "Ge", "Ge", "Ge", "Ge", "Si", "Si"], "positions_A": [[0.0, 0.0, 0.683], [1.959, 0.0, 2.048], [1.959, 1.959, 3.414], [0.0, 1.959, 4.779], [0.0, 0.0, 6.144], [1.959, 0.0, 7.51], [1.959, 1.959, 8.875], [0.0, 1.959, 10.241], [0.0, 3.918, 0.683], [1.959, 3.918, 2.048], [1.959, 5.877, 3.414], [0.0, 5.877, 4.779], [0.0, 3.918, 6.144], [1.959, 3.918, 7.51], [1.959, 5.877, 8.875], [0.0, 5.877, 10.241], [3.918, 0.0, 0.683], [5.877, 0.0, 2.048], [5.877, 1.959, 3.414], [3.918, 1.959, 4.779], [3.918, 0.0, 6.144], [5.877, 0.0, 7.51], [5.877, 1.959, 8.875], [3.918, 1.959, 10.241], [3.918, 3.918, 0.683], [5.877, 3.918, 2.048], [5.877, 5.877, 3.414], [3.918, 5.877, 4.779], [3.918, 3.918, 6.144], [5.877, 3.918, 7.51], [5.877, 5.877, 8.875], [3.918, 5.877, 10.241]]}, "structure_after_relaxing": {"cell_A": [[7.836, 0.0, 0.0], [0.0, 7.836, 0.0], [0.0, 0.0, 10.913]], "symbols": ["Si", "Si", "Ge", "Si", "Ge", "Si", "Si", "Si", "Si", "Si", "Si", "Si", "Si", "Ge", "Si", "Si", "Ge", "Si", "Ge", "Si", "Si", "Si", "Si", "Si", "Si", "Ge", "Ge", "Ge", "Ge", "Ge", "Si", "Si"], "positions_A": [[0.004, 0.0, 0.672], [1.926, -0.021, 2.037], [1.954, 1.958, 3.399], [0.005, 1.975, 4.795], [0.008, -0.003, 6.162], [1.98, 0.004, 7.54], [1.953, 1.934, 8.893], [0.008, 1.945, 10.236], [0.027, 3.918, 0.64], [1.957, 3.938, 2.014], [1.93, 5.877, 3.378], [0.029, 5.86, 4.774], [0.005, 3.921, 6.114], [1.927, 3.915, 7.533], [1.957, 5.903, 8.886], [0.003, 5.892, 10.23], [3.914, -0.004, 0.679], [5.909, 0.003, 2.017], [5.882, 1.932, 3.423], [3.913, 1.923, 4.789], [3.911, 0.021, 6.182], [5.857, 0.001, 7.535], [5.883, 1.939, 8.897], [3.91, 1.976, 10.217], [3.889, 3.922, 0.645], [5.876, 3.913, 1.993], [5.908, 5.902, 3.399], [3.889, 5.914, 4.767], [3.915, 3.896, 6.132], [5.911, 3.919, 7.527], [5.88, 5.899, 8.891], [3.915, 5.86, 10.211]]}}, "second_layer": {"material": "Si0.84375Ge0.15625", "cell": "one special quasirandom structure of 32 atoms", "unstrained_a_by_Vegards_law_A": 5.466, "mean_strain_in_plane_percent": 1.37, "strain_along_growth_axis_percent": -1.19, "mean_tensile_stress_in_plane_GPa": 2.5, "mean_bond_lengths_A": {"Ge–Ge": 2.448, "Si–Ge": 2.402, "Si–Si": 2.369}, "band_gap_eV": {"HSE06": 0.857, "HSE06 with spin–orbit coupling": 0.849}, "HSE06_valleys_above_conduction_edge_eV": {"Δ": [0.24, 0.24, 0.0], "X": [0.32, 0.32, 0.14], "L": [0.93, 0.93, 0.93, 0.94], "Γ": [2.2]}, "splitting_of_top_two_valence_bands_from_its_parents_under_this_strain_eV": 0.153, "small_cells_own_highest_level_above_the_valence_edge_eV": 0.002, "structure_before_relaxing": {"cell_A": [[7.836, 0.0, 0.0], [0.0, 7.836, 0.0], [0.0, 0.0, 10.793]], "symbols": ["Si", "Si", "Si", "Si", "Si", "Si", "Si", "Si", "Si", "Si", "Si", "Ge", "Si", "Si", "Si", "Ge", "Ge", "Si", "Si", "Si", "Si", "Si", "Si", "Si", "Si", "Ge", "Si", "Si", "Si", "Si", "Si", "Ge"], "positions_A": [[0.0, 0.0, 0.675], [1.959, 0.0, 2.024], [1.959, 1.959, 3.373], [0.0, 1.959, 4.722], [0.0, 0.0, 6.071], [1.959, 0.0, 7.42], [1.959, 1.959, 8.769], [0.0, 1.959, 10.118], [0.0, 3.918, 0.675], [1.959, 3.918, 2.024], [1.959, 5.877, 3.373], [0.0, 5.877, 4.722], [0.0, 3.918, 6.071], [1.959, 3.918, 7.42], [1.959, 5.877, 8.769], [0.0, 5.877, 10.118], [3.918, 0.0, 0.675], [5.877, 0.0, 2.024], [5.877, 1.959, 3.373], [3.918, 1.959, 4.722], [3.918, 0.0, 6.071], [5.877, 0.0, 7.42], [5.877, 1.959, 8.769], [3.918, 1.959, 10.118], [3.918, 3.918, 0.675], [5.877, 3.918, 2.024], [5.877, 5.877, 3.373], [3.918, 5.877, 4.722], [3.918, 3.918, 6.071], [5.877, 3.918, 7.42], [5.877, 5.877, 8.769], [3.918, 5.877, 10.118]]}, "structure_after_relaxing": {"cell_A": [[7.836, 0.0, 0.0], [0.0, 7.836, 0.0], [0.0, 0.0, 10.802]], "symbols": ["Si", "Si", "Si", "Si", "Si", "Si", "Si", "Si", "Si", "Si", "Si", "Ge", "Si", "Si", "Si", "Ge", "Ge", "Si", "Si", "Si", "Si", "Si", "Si", "Si", "Si", "Ge", "Si", "Si", "Si", "Si", "Si", "Ge"], "positions_A": [[0.001, 0.025, 0.696], [1.938, 0.01, 2.05], [1.956, 1.961, 3.391], [0.003, 1.959, 4.738], [0.003, 0.028, 6.097], [1.963, 0.011, 7.422], [1.959, 1.96, 8.773], [0.004, 1.957, 10.124], [0.024, 3.894, 0.675], [1.962, 3.906, 2.029], [1.979, 5.874, 3.359], [0.004, 5.878, 4.736], [-0.0, 3.891, 6.09], [1.959, 3.908, 7.415], [1.954, 5.877, 8.726], [0.004, 5.881, 10.122], [3.918, 0.03, 0.691], [5.898, 0.01, 2.052], [5.881, 1.937, 3.412], [3.915, 1.955, 4.731], [3.915, 0.004, 6.076], [5.874, 0.011, 7.423], [5.877, 1.964, 8.779], [3.914, 1.98, 10.103], [3.894, 3.889, 0.668], [5.874, 3.906, 2.03], [5.857, 5.897, 3.38], [3.915, 5.881, 4.728], [3.918, 3.914, 6.069], [5.877, 3.908, 7.416], [5.882, 5.874, 8.732], [3.914, 5.854, 10.099]]}}, "superlattice_before_relaxing": {"cell_A": [[7.836, 0.0, 0.0], [0.0, 7.836, 0.0], [0.0, 0.0, 32.572]], "symbols": ["Si", "Si", "Ge", "Si", "Ge", "Si", "Si", "Si", "Si", "Si", "Si", "Si", "Si", "Ge", "Si", "Si", "Ge", "Si", "Ge", "Si", "Si", "Si", "Si", "Si", "Si", "Ge", "Ge", "Ge", "Ge", "Ge", "Si", "Si", "Si", "Si", "Ge", "Si", "Si", "Si", "Si", "Si", "Ge", "Si", "Ge", "Si", "Si", "Ge", "Ge", "Ge", "Si", "Si", "Si", "Si", "Si", "Si", "Si", "Si", "Si", "Si", "Si", "Ge", "Si", "Si", "Si", "Ge", "Ge", "Si", "Si", "Si", "Si", "Si", "Si", "Si", "Si", "Ge", "Si", "Si", "Si", "Si", "Si", "Ge", "Si", "Si", "Si", "Si", "Si", "Si", "Si", "Ge", "Ge", "Si", "Si", "Si", "Si", "Ge", "Si", "Si"], "positions_A": [[0.004, 0.0, 0.672], [1.926, 7.815, 2.037], [1.954, 1.958, 3.399], [0.005, 1.975, 4.795], [0.008, 7.833, 6.162], [1.98, 0.004, 7.54], [1.953, 1.934, 8.893], [0.008, 1.945, 10.236], [0.027, 3.918, 0.64], [1.957, 3.938, 2.014], [1.93, 5.877, 3.378], [0.029, 5.86, 4.774], [0.005, 3.921, 6.114], [1.927, 3.915, 7.533], [1.957, 5.903, 8.886], [0.003, 5.892, 10.23], [3.914, 7.832, 0.679], [5.909, 0.003, 2.017], [5.882, 1.932, 3.423], [3.913, 1.923, 4.789], [3.911, 0.021, 6.182], [5.857, 0.001, 7.535], [5.883, 1.939, 8.897], [3.91, 1.976, 10.217], [3.889, 3.922, 0.645], [5.876, 3.913, 1.993], [5.908, 5.902, 3.399], [3.889, 5.914, 4.767], [3.915, 3.896, 6.132], [5.911, 3.919, 7.527], [5.88, 5.899, 8.891], [3.915, 5.86, 10.211], [0.004, 0.0, 11.585], [1.926, 7.815, 12.949], [1.954, 1.958, 14.312], [0.005, 1.975, 15.708], [0.027, 3.918, 11.553], [1.957, 3.938, 12.927], [1.93, 5.877, 14.291], [0.029, 5.86, 15.687], [3.914, 7.832, 11.592], [5.909, 0.003, 12.93], [5.882, 1.932, 14.336], [3.913, 1.923, 15.702], [3.889, 3.922, 11.558], [5.876, 3.913, 12.906], [5.908, 5.902, 14.312], [3.889, 5.914, 15.68], [0.001, 0.025, 17.066], [1.938, 0.01, 18.42], [1.956, 1.961, 19.761], [0.003, 1.959, 21.107], [0.003, 0.028, 22.467], [1.963, 0.011, 23.791], [1.959, 1.96, 25.142], [0.004, 1.957, 26.494], [0.024, 3.894, 17.044], [1.962, 3.906, 18.398], [1.979, 5.874, 19.728], [0.004, 5.878, 21.105], [7.836, 3.891, 22.46], [1.959, 3.908, 23.784], [1.954, 5.877, 25.095], [0.004, 5.881, 26.491], [3.918, 0.03, 17.061], [5.898, 0.01, 18.421], [5.881, 1.937, 19.781], [3.915, 1.955, 21.1], [3.915, 0.004, 22.445], [5.874, 0.011, 23.792], [5.877, 1.964, 25.148], [3.914, 1.98, 26.472], [3.894, 3.889, 17.038], [5.874, 3.906, 18.399], [5.857, 5.897, 19.749], [3.915, 5.881, 21.098], [3.918, 3.914, 22.439], [5.877, 3.908, 23.785], [5.882, 5.874, 25.101], [3.914, 5.854, 26.468], [0.001, 0.025, 27.868], [1.938, 0.01, 29.222], [1.956, 1.961, 30.562], [0.003, 1.959, 31.909], [0.024, 3.894, 27.846], [1.962, 3.906, 29.2], [1.979, 5.874, 30.53], [0.004, 5.878, 31.907], [3.918, 0.03, 27.862], [5.898, 0.01, 29.223], [5.881, 1.937, 30.583], [3.915, 1.955, 31.902], [3.894, 3.889, 27.84], [5.874, 3.906, 29.201], [5.857, 5.897, 30.551], [3.915, 5.881, 31.9]]}, "superlattice_after_relaxing": {"cell_A": [[7.836, 0.0, 0.0], [0.0, 7.836, 0.0], [0.0, 0.0, 32.572]], "symbols": ["Si", "Si", "Ge", "Si", "Ge", "Si", "Si", "Si", "Si", "Si", "Si", "Si", "Si", "Ge", "Si", "Si", "Ge", "Si", "Ge", "Si", "Si", "Si", "Si", "Si", "Si", "Ge", "Ge", "Ge", "Ge", "Ge", "Si", "Si", "Si", "Si", "Ge", "Si", "Si", "Si", "Si", "Si", "Ge", "Si", "Ge", "Si", "Si", "Ge", "Ge", "Ge", "Si", "Si", "Si", "Si", "Si", "Si", "Si", "Si", "Si", "Si", "Si", "Ge", "Si", "Si", "Si", "Ge", "Ge", "Si", "Si", "Si", "Si", "Si", "Si", "Si", "Si", "Ge", "Si", "Si", "Si", "Si", "Si", "Ge", "Si", "Si", "Si", "Si", "Si", "Si", "Si", "Ge", "Ge", "Si", "Si", "Si", "Si", "Ge", "Si", "Si"], "positions_A": [[0.011, 0.024, 0.685], [1.927, 7.817, 2.05], [1.961, 1.957, 3.417], [0.004, 1.975, 4.802], [0.008, 7.833, 6.171], [1.981, 0.004, 7.549], [1.953, 1.932, 8.901], [0.006, 1.941, 10.24], [0.03, 3.893, 0.683], [1.966, 3.935, 2.032], [1.93, 5.878, 3.388], [0.028, 5.86, 4.782], [0.004, 3.92, 6.122], [1.925, 3.915, 7.544], [1.957, 5.905, 8.896], [0.002, 5.898, 10.234], [3.905, 7.828, 0.68], [5.907, 0.006, 2.016], [5.875, 1.928, 3.434], [3.914, 1.92, 4.808], [3.912, 0.02, 6.195], [5.857, 0.001, 7.544], [5.883, 1.937, 8.904], [3.911, 1.976, 10.226], [3.885, 3.924, 0.645], [5.867, 3.909, 2.006], [5.908, 5.905, 3.403], [3.889, 5.917, 4.776], [3.916, 3.898, 6.143], [5.912, 3.92, 7.538], [5.879, 5.901, 8.899], [3.915, 5.86, 10.219], [0.001, 0.001, 11.598], [1.929, 7.816, 12.955], [1.946, 1.966, 14.307], [0.012, 1.959, 15.728], [0.027, 3.92, 11.54], [1.944, 3.94, 12.919], [1.923, 5.872, 14.287], [0.037, 5.877, 15.705], [3.916, 7.832, 11.6], [5.906, 0.004, 12.949], [5.89, 1.945, 14.343], [3.907, 1.98, 15.684], [3.889, 3.923, 11.567], [5.89, 3.915, 12.901], [5.913, 5.892, 14.323], [3.881, 5.857, 15.672], [0.013, -0.004, 17.058], [1.936, 0.006, 18.432], [1.952, 1.962, 19.762], [0.0, 1.96, 21.104], [0.002, 0.029, 22.462], [1.964, 0.012, 23.782], [1.96, 1.959, 25.133], [0.003, 1.955, 26.48], [0.031, 3.923, 17.04], [1.962, 3.91, 18.405], [1.982, 5.873, 19.738], [0.003, 5.877, 21.106], [7.834, 3.89, 22.457], [1.96, 3.907, 23.777], [1.956, 5.878, 25.086], [0.002, 5.882, 26.48], [3.907, 0.029, 17.068], [5.902, 0.001, 18.411], [5.885, 1.937, 19.766], [3.919, 1.955, 21.09], [3.916, 0.007, 22.438], [5.873, 0.012, 23.784], [5.876, 1.963, 25.138], [3.916, 1.979, 26.461], [3.888, 3.892, 17.04], [5.875, 3.916, 18.393], [5.856, 5.899, 19.751], [3.917, 5.881, 21.1], [3.92, 3.912, 22.432], [5.877, 3.907, 23.779], [5.881, 5.874, 25.091], [3.916, 5.854, 26.459], [-0.003, 0.027, 27.857], [1.937, 0.011, 29.204], [1.953, 1.961, 30.542], [0.016, 1.96, 31.906], [0.022, 3.892, 27.827], [1.957, 3.905, 29.18], [1.974, 5.873, 30.504], [0.01, 5.874, 31.895], [3.921, 0.031, 27.854], [5.899, 0.013, 29.222], [5.883, 1.943, 30.586], [3.902, 1.973, 31.884], [3.895, 3.888, 27.829], [5.878, 3.902, 29.188], [5.862, 5.89, 30.539], [3.908, 5.861, 31.861]]}, "run_times": ["r²SCAN+rVV10 relaxation of a strained layer in VASP, 2 runs (32 atoms): 821 to 1,097 s each on 16 vCPUs (AMD EPYC, Intel Xeon).", "r²SCAN and HSE06 levels of a strained layer in VASP, 2 runs (32 atoms): 625 to 1,644 s each on 16 vCPUs (AMD EPYC, Intel Xeon).", "r²SCAN levels of a strained layer, without and with spin–orbit coupling, in VASP, 2 runs (32 atoms): 342 to 534 s each on 16 vCPUs (AMD EPYC, Intel Xeon).", "r²SCAN relaxation of the superlattice in VASP (96 atoms): 522 s on 60 vCPUs (AMD EPYC)."]}